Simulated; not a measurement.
{"property": "formation energy and charge levels of a defect in a 2D semiconductor or insulator", "host": "monolayer ZrS₂ (1T)", "formula": "ZrS2", "defect": "Ga on a site of S", "symbol": "Ga_S", "series": ["Atoms on a site of S, in monolayer ZrS₂, with what is put in changing", "Monolayers with Ga on the site of an anion, with the host changing"], "method": "Plane-wave PAW DFT in our DFT code, on a free-standing monolayer that repeats only in its plane, with no symmetry and no vibrations. r²SCAN+rVV10 made 90 rough relaxations in a cell of 36 sites at one k-point, from different sites, remade bonds, random moves and net spins, and from the lowest neutral shapes among 120 relaxations in a learned potential. The search had no starts from the learned potential PET-MAD. In 3,051 other cases its starts gave a neutral form over 0.1 eV (4% of a typical gap) below the other first starts' in 1.0%, and such a form of another defect in 2.4%. That test covered only neutral states. r²SCAN+rVV10 relaxed the lowest few at each charge in the main cell of 108 sites at Γ, and HSE06, which has no dispersion here, relaxed the lowest few of those, and each charge's shape at the next. r²SCAN+rVV10 also tried HSE06's lowest. rev-vdW-DF2 relaxed only r²SCAN+rVV10's lowest, or failing that HSE06's. Each of these three functionals has its own lattice, which is held. Forces were brought under 0.025 eV/Å. The charges from −2 to +2 were tried. The screened hybrid is a single point on HSE06's structure. It is r²SCAN with a share of exact exchange that follows the sheet's calculated screening, from 9% at short range to 100% at long range. Spin–orbit coupling is only in the values that name it, which are single points with any moment along the normal. Each listed charge's lowest state in the main cell was tested by our DFT code's search for lower electronic states. A charged cell is corrected to a lone defect by our own form of the dielectric-slab correction (after Komsa and others, Phys. Rev. X 4, 031044), with r²SCAN+rVV10's static polarisabilities and the far atoms' potentials.", "lab_check_and_known_error": "This kind missed its lab check for levels, sites and ionisation energies, and passed it for the type of doping. The levels were measured by tunnelling in Mo and W dichalcogenides on substrates, while these sheets are free, and are themselves uncertain by 0.1 to 0.35 eV. With spin–orbit shifts added, HSE06's one-electron levels missed 21 measured depths by 0.30 eV on average (14% of the gap, against a mark of 10%), mostly by being shallower, and ordered 87% of clearly different pairs rightly. Its charge transition levels missed 12 by 0.29 eV (15%), the screened hybrid's by 0.27 (14%), and both ordered only 55% rightly. HSE06 had the measured type of doping in 24 of 26 cases, and the site, shape or spin in 10 of 14, some of them measured on thicker crystals, and two hosts' ionisation energies missed by 3% on average. Before doubtful measurements were set aside those were 25 of 29, 10 of 15 and, for three hosts, 6%. No formation energy was checked against a measurement. In r²SCAN+rVV10, and mostly in Mo and W dichalcogenides, a cell about twice as large moved formation energies and levels by 0.02 eV on average (under 1% of the mean energy or gap), though a shallow carrier's can move by 0.2. In that functional VASP repeated 49 formation energies to 0.02 eV on average (0.7% of their mean size), and 99 levels to under 0.01 eV (0.3% of the gap). In 59 cases from across this kind, a search with three times the starts found an HSE06 state that was over 0.1 eV lower (4% of a typical gap) at 10 of 195 charges, by up to 0.85 eV, though at none in a Mo or W dichalcogenide.", "definitions": "A defect counts as named while its guests stay near their sites and no other atom leaves its own by most of a bond. Other defects of the same atoms, such as swaps, weren't searched in full. Charge transition levels are thermodynamic, between the lowest shapes and spins found at each charge, and include the weakly screened energy of charging a sheet in vacuum. Of the band gaps, only the screened hybrid's and G₀W₀'s have that energy too, so a level just beyond another method's edge (a negative depth) can be inside a free sheet's gap. The screened hybrid's depths can be a few tenths of an eV too large, as its gap is mostly wider than G₀W₀'s and lacks spin–orbit coupling. A substrate or a dielectric would narrow the gap, and make donors and acceptors shallower. A carrier spreads over the cell if its mean weight on the outer half of the atoms is over 60% of that on all. A charge that is only such a carrier isn't counted, and a method that doesn't hold a charge has no value for its levels. A defect that is positive at mid-gap acts as a donor, and one that is negative as an acceptor, while a neutral one may still be a deep trap. There two charges are given where a level lies within 0.1 eV, and a neutral defect's spread carrier counts as given up. The screening length is 2π times the in-plane polarisability. One-electron levels are Kohn–Sham eigenvalues above that method's valence band, aligned by the far atoms with no charge correction. They're among the ten bands on either side of the last filled one, less those that spread over the cell. Without spin or spin–orbit coupling each holds two electrons. HSE06's solid reservoirs have r²SCAN+rVV10's cells, which are scaled to its own minimum unless they hold layers, chains or molecules. In a limit that is rich in one of the host's elements, the monolayer sets the other's, and no further compound is considered. A method in which the monolayer is unstable against its elements has no such limits. Heights count from the bent sheet, and nearest atoms are in Å from the defect's middle, with z along the normal. Moments are Hirshfeld's. A small v is a vacancy.", "notes": ["At the charge +2 the atoms ended as another defect than HSE06's, or didn't settle, in rev-vdW-DF2, so those values are left out.", "At the charge -1, HSE06 didn't hold a further electron at the defect.", "At the charge -2, r²SCAN+rVV10 didn't hold a further electron at the defect.", "The charge +3 wasn't tried, and may be stable too."], "host_values": {"lattice_constants_Å": {"HSE06": [3.678], "r²SCAN+rVV10": [3.678], "rev-vdW-DF2": [3.664]}, "bonds_in_HSE06_Å": {"Zr–S": [2.56]}, "band_gap_eV": {"HSE06": 2.05, "screened hybrid": 2.86, "r²SCAN+rVV10": 1.54, "rev-vdW-DF2": 1.14, "r²SCAN+rVV10 with spin–orbit coupling": 1.49, "G₀W₀ from r²SCAN, on HSE06's structure": 2.77}, "valence_band_from_the_vacuum_eV": {"HSE06": -7.11, "screened hybrid": -7.51, "r²SCAN+rVV10": -6.8, "rev-vdW-DF2": -6.59, "r²SCAN+rVV10 with spin–orbit coupling": -6.76}, "static_screening_length_in_r²SCAN+rVV10_Å": 122.3, "carriers_trapped_by_the_perfect_sheet": {"about": "In the same cells and methods, the sheet with no defect was searched for a pair of holes or of electrons that traps itself, from joined atoms and broken bonds, and in HSE06 for a single carrier, from a few distortions. A positive depth means that they are lower trapped than in the band, and a negative one that the state is metastable. No barrier to trapping was calculated, and none of this was checked against a measurement.", "states": [{"carriers": "two holes", "structure_in_HSE06": "Of the host's atoms, these have drawn together: S–S from 3.68 to 2.08 Å. Of the host's atoms, these have drawn apart: S–Zr from 2.56 to 3.67 Å (×2). The sheet bends by 0.3 Å across the cell.", "transition": "(+2/0)", "above_the_valence_band_eV": {"HSE06": -0.04, "screened hybrid": 0.24, "r²SCAN+rVV10": -0.44}}]}, "formation_energy_eV_per_formula_unit": {"HSE06": -5.29, "r²SCAN+rVV10": -5.19, "rev-vdW-DF2": -4.7}}, "formation_energy_when_neutral_eV": {"caution": "Some of these results are doubtful; see the notes after them.", "from solid Ga (Cmce) and α-S": {"HSE06": 4.01, "r²SCAN+rVV10": 4.0, "rev-vdW-DF2": 3.18}, "on the two limits": "They are lower bounds, since a guest's own compounds with the host's elements may form first, which can raise them by several eV.", "Zr-rich, with Ga from solid Ga (Cmce)": {"HSE06": 1.36, "r²SCAN+rVV10": 1.41, "rev-vdW-DF2": 0.83}, "S-rich, with Ga from solid Ga (Cmce)": {"HSE06": 4.01, "r²SCAN+rVV10": 4.0, "rev-vdW-DF2": 3.18}, "notes_on_the_results": {"caution": ["A carrier spreads over the cell, so this value depends on the cell's size. In r²SCAN+rVV10 it moves by +0.17 eV from Γ to the zone's boundary."]}}, "charge_with_the_Fermi_level_at_mid_gap": {"HSE06": "+2", "screened hybrid": "+2", "r²SCAN+rVV10": "+2"}, "charges_stable_within_the_gap": {"HSE06": [2, 1, 0], "screened hybrid": [2, 1, 0]}, "charge_transition_levels": [{"transition": "(+2/+1)", "from_the_vacuum_eV": {"HSE06": -5.74, "screened hybrid": -5.78, "r²SCAN+rVV10": -5.81, "r²SCAN+rVV10 with spin–orbit coupling": -5.81}, "above_the_valence_band_eV": {"HSE06": 1.37, "screened hybrid": 1.73, "r²SCAN+rVV10": 0.99, "r²SCAN+rVV10 with spin–orbit coupling": 0.95}, "below_the_conduction_band_eV": {"HSE06": 0.69, "screened hybrid": 1.13, "r²SCAN+rVV10": 0.55, "r²SCAN+rVV10 with spin–orbit coupling": 0.55}}, {"transition": "(+1/0)", "caution": "Some of these results are doubtful; see the notes after them.", "from_the_vacuum_eV": {"HSE06": -5.27, "screened hybrid": -5.28, "r²SCAN+rVV10": -5.45, "rev-vdW-DF2": -5.64, "r²SCAN+rVV10 with spin–orbit coupling": -5.45}, "above_the_valence_band_eV": {"HSE06": 1.83, "screened hybrid": 2.23, "r²SCAN+rVV10": 1.35, "rev-vdW-DF2": 0.96, "r²SCAN+rVV10 with spin–orbit coupling": 1.31}, "below_the_conduction_band_eV": {"HSE06": 0.22, "screened hybrid": 0.63, "r²SCAN+rVV10": 0.18, "rev-vdW-DF2": 0.18, "r²SCAN+rVV10 with spin–orbit coupling": 0.18}, "notes_on_the_results": {"caution": ["A carrier spreads over the cell, so this is a shallow, band-like level whose depth is mostly set by the cell's size, above all in the screened hybrid. In r²SCAN+rVV10 it moves by +0.06 eV from Γ to the zone's boundary."]}}], "agreement_of_the_methods": "HSE06, r²SCAN+rVV10 and rev-vdW-DF2 agree on the sign of the formation energy from the elements, and span 0.83 eV, or 21% of the largest. HSE06, screened hybrid and r²SCAN+rVV10 agree on its charge at mid-gap. From the vacuum, the 3 functionals' (+2/+1) levels span 0.07 eV, or 3% of HSE06's gap. From the vacuum, the 4 functionals' (+1/0) levels span 0.37 eV, or 18% of HSE06's gap.", "states": [{"charge": 2, "method": "HSE06", "net_spin_μB": 1, "structure": "One Ga lies 1.25 Å outwards and 1.36 Å sideways from a site of S, with 2 S at 2.74 Å and 2 Zr at 3.61 Å. From it, that site's other neighbours are 1 Zr at 4.72 Å. The sheet bends by 0.4 Å across the cell.", "largest_moments_μB": ["Ga 0.27", "Zr 0.18", "Zr 0.18", "Zr 0.07"], "Bader_charges_e": ["Ga +0.50"], "one_electron_levels_in_the_gap_eV": {"HSE06": ["1.26: up, filled, 45% on Zr, 28% on Ga, 27% on S"], "r²SCAN+rVV10 with spin–orbit coupling": ["0.94: filled"]}, "charge_correction_eV": 1.9, "nearest_atoms": ["Ga -0.59 -0.34 2.35", "S -1.17 -2.70 1.10", "S -2.93 0.34 1.10", "Zr 2.66 1.54 -0.50", "Zr 0.59 -1.98 -0.64", "Zr -1.42 1.51 -0.64", "S -1.21 3.33 1.11", "S 2.28 -2.71 1.11", "S 2.39 3.39 1.17", "S 4.12 0.38 1.17", "S 0.63 2.45 -1.73", "S 2.44 -0.68 -1.73", "S -1.27 -0.73 -1.83"]}, {"charge": 1, "method": "HSE06", "net_spin_μB": 0, "structure": "One Ga lies 1.14 Å outwards and 1.35 Å sideways from a site of S, with 2 S at 2.68 Å and 2 Zr at 3.48 Å. From it, that site's other neighbours are 1 Zr at 4.57 Å. The sheet bends by 0.4 Å across the cell.", "Bader_charges_e": ["Ga +0.37"], "one_electron_levels_in_the_gap_eV": {"HSE06": ["1.62: filled, 51% on Zr, 25% on S, 24% on Ga"], "r²SCAN+rVV10 with spin–orbit coupling": ["1.31 (×2): filled"]}, "charge_correction_eV": 0.49, "nearest_atoms": ["Ga -0.58 -0.34 2.25", "S -1.19 -2.69 1.11", "S -2.92 0.31 1.11", "Zr 2.62 1.51 -0.43", "Zr 0.57 -1.90 -0.64", "Zr -1.37 1.44 -0.64", "S -1.21 3.31 1.11", "S 2.26 -2.71 1.11", "S 4.13 0.36 1.21", "S 2.37 3.40 1.21", "S 2.45 -0.67 -1.73", "S 0.64 2.46 -1.73", "Zr -3.11 -1.80 -0.37"], "next_states_found": [{"higher_by_eV": {"HSE06": 0.07}, "net_spin_μB": 0, "structure": "One Ga lies 1.13 Å outwards and 1.20 Å sideways from a site of S, with 1 Zr at 3.26 Å. From it, that site's other neighbours are 2 Zr at 4.08 Å. The sheet bends by 0.4 Å across the cell."}, {"higher_by_eV": {"HSE06": 0.14}, "net_spin_μB": 2, "structure": "One Ga lies 1.11 Å outwards and 1.32 Å sideways from a site of S, with 2 S at 2.71 Å and 2 Zr at 3.49 Å. From it, that site's other neighbours are 1 Zr at 4.60 Å. The sheet bends by 0.3 Å across the cell."}]}, {"charge": 0, "method": "HSE06", "net_spin_μB": 1, "structure": "One Ga lies 1.10 Å outwards and 1.35 Å sideways from a site of S, with 2 S at 2.67 Å and 2 Zr at 3.44 Å. From it, that site's other neighbours are 1 Zr at 4.55 Å. The sheet bends by 0.3 Å across the cell.", "Bader_charges_e": ["Ga +0.32"], "electrons_spread_over_the_cell": 1, "one_electron_levels_in_the_gap_eV": {"HSE06": ["1.57: up, filled, 50% on Zr, 26% on Ga, 25% on S", "1.57: down, filled, 49% on Zr, 26% on Ga, 25% on S"], "r²SCAN+rVV10 with spin–orbit coupling": ["1.25: filled", "1.28: filled"]}, "nearest_atoms": ["Ga 0.00 0.68 2.23", "S -1.74 2.38 1.14", "S 1.74 2.38 1.14", "Zr 0.00 -3.03 -0.40", "Zr 1.93 0.46 -0.60", "Zr -1.93 0.46 -0.60", "S -3.48 -0.61 1.13", "S 3.49 -0.61 1.13", "S 1.76 -3.77 1.24", "S -1.76 -3.77 1.24", "S 1.81 -1.79 -1.69", "S -1.80 -1.79 -1.70", "Zr 0.00 3.59 -0.33"], "next_states_found": [{"higher_by_eV": {"HSE06": 0.07}, "net_spin_μB": 1, "structure": "One Ga lies 1.09 Å outwards and 1.20 Å sideways from a site of S, with 1 S at 2.72 Å and 1 Zr at 3.22 Å. From it, that site's other neighbours are 2 Zr at 4.05 Å. The sheet bends by 0.4 Å across the cell."}, {"higher_by_eV": {"HSE06": 0.11}, "net_spin_μB": 3, "structure": "One Ga lies 1.01 Å outwards and 1.31 Å sideways from a site of S, with 2 S at 2.68 Å and 2 Zr at 3.40 Å. From it, that site's other neighbours are 1 Zr at 4.53 Å. The sheet bends by 0.3 Å across the cell."}]}], "lowest_neutral_shapes_of_the_search": [{"method": "r²SCAN+rVV10, roughly, in the small cell", "above_the_lowest_eV": 0.0, "net_spin_μB": 1, "structure": "One Ga lies 1.01 Å beyond the sheet's outer plane of atoms, bridging two atoms, with 2 S at 2.60 Å and 2 Zr at 3.39 Å. A site of S is empty, and around it Zr–Zr is 4.00 and 4.09 (×2) Å, against 3.68 Å in the perfect sheet."}, {"method": "r²SCAN+rVV10, roughly, in the small cell", "above_the_lowest_eV": 0.11, "net_spin_μB": 1, "structure": "One Ga lies 1.01 Å outwards and 1.30 Å sideways from a site of S, with 2 S at 2.59 and 2.70 Å and 1 Zr at 3.10 Å. From it, that site's other neighbours are 2 Zr at 4.05 and 4.15 Å."}, {"method": "r²SCAN+rVV10, roughly, in the small cell", "above_the_lowest_eV": 0.33, "net_spin_μB": 3, "structure": "One Ga lies 0.50 Å outwards and 0.06 Å sideways from a site of S, with 3 Zr at 3.01 and 3.04 (×2) Å."}], "run_times": ["r²SCAN+rVV10 single point in our DFT code (36 atoms): 11 s on 4 vCPUs (AMD EPYC).", "r²SCAN+rVV10 rough relaxations of the search, up to eight in turn, in our DFT code, 20 runs (36 atoms): 35 to 3,887 s each on 4 vCPUs (AMD EPYC 9755).", "relaxations with a learned potential, and not DFT (36 atoms): 3 s on one shared H100.", "r²SCAN+rVV10 single point in our DFT code, 5 runs (108 atoms): 29 to 391 s each on 16 vCPUs (AMD EPYC, AMD EPYC 9755).", "r²SCAN+rVV10 relaxation in our DFT code, 18 runs (108 atoms): 124 to 3,011 s each on 16 vCPUs (AMD EPYC 9755).", "HSE06 single point in our DFT code (108 atoms): 15 s on one H200.", "HSE06 relaxation in our DFT code, 12 runs (108 atoms): 13 to 99 s each on one H100.", "HSE06 search for a lower electronic state in our DFT code, 5 runs (108 atoms): 28 to 46 s each on one H100.", "r²SCAN+rVV10 search for a lower electronic state in our DFT code, 5 runs (108 atoms): 325 to 1,527 s each on 16 vCPUs (AMD EPYC 9755, Intel Xeon 6975P-C).", "screened hybrid single point in our DFT code (108 atoms): 24 s on one H100.", "screened hybrid single point with a search for a lower electronic state in our DFT code, 3 runs (108 atoms): 42 to 125 s each on one H100.", "rev-vdW-DF2 single point in our DFT code (108 atoms): 21 s on 16 vCPUs (AMD EPYC).", "rev-vdW-DF2 relaxation with a search for a lower electronic state in our DFT code, 3 runs (108 atoms): 124 to 721 s each on 16 vCPUs (AMD EPYC 9755).", "r²SCAN+rVV10 spin–orbit single point in our DFT code (108 atoms): 16 s on one H200.", "r²SCAN+rVV10 spin–orbit single point with a search for a lower electronic state in our DFT code, 3 runs (108 atoms): 20 to 35 s each on one H100."]}